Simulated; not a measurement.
{"formula": "RbGdS2", "space_group": "R-3m", "property": "Mössbauer parameters", "of": {"nucleus": "155Gd"}, "method": {"name": "r²SCAN+rVV10", "program": "dft", "known_error": "In our tests its isomer shifts missed 17 measured ones by 0.02 mm/s on average, of a range of 0.7."}, "notes": ["The parameters are for atoms at rest. Velocities are for the γ ray of 86.5 keV. The coupling is eQVzz, for the ground level's tabulated quadrupole moment Q of +1270 mb (Stone, IAEA, INDC(NDS)-0833, 2021).", "The isomer shift is against a source in SmPd₃, from the density at the nucleus by a straight line that is fitted to the measured shifts of 17 sites. Thirteen of those sites are in closely related silicides, and none is in an oxide. In our tests on three metals, Vzz was 0.4 to 1.6 times the measured one.", "Spin–orbit coupling is left out, which can move the gradients at and beside Gd. In our tests it moved some heavy elements' by next to nothing, and Bi's in Bi₂Se₃ by over half.", "The gradients are those of the magnetic state, whose order, uneven filling of the orbitals or slight distortion can give a site a gradient or an asymmetry that the structure's symmetry forbids.", "The remaining notes are on the crystal's structure and ground state.", "The gap in r²SCAN+rVV10 is typically 20 to 30% too narrow, by our tests.", "r²SCAN+rVV10 can choose the wrong magnetic order, or give one to a crystal that really has none."], "values": {"sites": {"Gd": {"isomer_shift_mm_per_s": 0.51, "quadrupole_coupling_mm_per_s": 2.24, "Vzz_1e21_V_per_m2": 5.09, "asymmetry": 0.01, "Vzz_axis": "along c"}}}, "structure": {"cell": {"a": 4.091, "c": 22.829}, "sites": [["Rb", "3a", 0, 0, 0], ["Gd", "3b", 0, 0, 0.5], ["S", "6c", 0, 0, 0.2318]], "relaxed_in": "r²SCAN+rVV10", "starting_structure": "a measured one from the Crystallography Open Database"}, "ground_state": {"method": "r²SCAN+rVV10", "program": "dft", "energy_above_hull_meV_per_atom": 0, "magnetic_order": "antiferromagnetic"}, "notes_on_the_results": {"notes": ["No hyperfine field is given, since in our tests at Eu and Gd its contact part was 3 to 8 times the whole measured field."]}, "run_times": {"this_property": ["r²SCAN+rVV10 single point with electric field gradients (8 atoms, 196 k-points, spin-polarised): 15 s on 16 vCPUs (AMD EPYC)."]}}